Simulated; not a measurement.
{"formula": "Lu2MgS4", "space_group": "Fd-3m", "property": "band gap under pressure", "method": {"name": "r²SCAN, from cells of slightly less and more volume with the shape and atoms relaxed, at 0 K", "program": "dft", "known_error": "In our tests of r²SCAN on nine mostly stiff crystals without moments, the gap's dE/d ln V was on average 1.0 eV from the measured one and its dE/dP 7 meV per GPa, though a soft crystal's error per GPa can be many times that."}, "notes": ["The remaining notes are on the crystal's structure and ground state.", "The gap in r²SCAN is typically 20 to 30% too narrow, by our tests."], "caution": "The crystal's structure or ground state is in some doubt; see the notes after the results.", "structure": {"origin_choice": 2, "cell": {"a": 10.95}, "sites": [["Lu", "16c", 0, 0, 0], ["Mg", "8b", 0.375, 0.375, 0.375], ["S", "32e", 0.2443, 0.2443, 0.2443]], "relaxed_in": "r²SCAN", "starting_structure": "a measured one from the Crystallography Open Database"}, "values": {"gap_slope_with_pressure_meV_per_GPa": -29.9, "gap_slope_with_log_volume_eV": 2.11, "least_direct_gap_slope_with_log_volume_eV": 2.11, "hydrostatic_bulk_modulus_GPa": 70.6}, "ground_state": {"method": "r²SCAN", "program": "dft", "energy_above_hull_meV_per_atom": 0, "band_gap_eV": 2.33, "magnetic_order": "none"}, "notes_on_the_results": {"notes": ["With 2% less and more volume (steps of 0.02 in ln V), and the shape and atoms relaxed, the pressure changes by +1.47 and −1.35 GPa, which is a bulk modulus of 70.6 GPa.", "The r²SCAN gap changes by −44 meV when squeezed and by +40 meV when stretched, so dE/d ln V is 2.11 eV and dE/dP is −29.9 meV per GPa.", "The gap stays direct, so the least direct gap has nearly the same slope.", "The remaining notes are on the crystal's structure and ground state.", "Learned potentials relaxed some other structures of this formula and put them higher, and DFT didn't calculate them, so one may still be lower."]}, "run_times": {"this_property": ["r²SCAN relaxation in a fixed cell, 3 runs (14 atoms, 5×5×5 k-mesh): from 8 s (1 step) to 12 s (3 steps) on 16 vCPUs (AMD EPYC), summing to 30 s.", "r²SCAN single point with band energies, 3 runs (14 atoms, 3×3×3 k-mesh, bands at 8 k-points): 9 to 10 s each on 4 vCPUs (AMD EPYC), summing to 29 s.", "Together these used 9.9 vCPU-minutes."]}}